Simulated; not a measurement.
{"formula": "KTl2YBr6", "space_group": "R3", "property": "Bader charges", "method": {"name": "r²SCAN+rVV10, with Bader's analysis of the density", "program": "our DFT code", "known_error": "In our tests on over 100 crystals, our DFT code's and VASP's mean charges of an element differed by 0.01 e in the median, and by about 0.3 e at most, in perchlorates, where our DFT code's match a calculation with all the electrons."}, "notes": ["A Bader charge is not an oxidation state: in a salt it's usually smaller, and in an alloy it also counts how the atoms share the space.", "Our own script averages the atoms' charges, and gives any maximum of the density on a bond between two like atoms of a non-metal or metalloid to those atoms.", "The values leave out spin–orbit coupling.", "The remaining notes are on the crystal's structure and ground state.", "The gap of a halide in r²SCAN+rVV10 is typically 25 to 35% too narrow, by our tests.", "With spin–orbit coupling a gap in r²SCAN+rVV10 is usually too narrow, so it needn't be nearer the real one than the gap without."], "values": {"mean_charges_e": {"K": 0.84, "Tl": 0.71, "Y": 2.1, "Br": -0.73}, "mean_basin_volumes_Å3": {"K": 21.0, "Tl": 35.4, "Y": 14.7, "Br": 42.0}}, "structure": {"cell": {"a": 8.13, "c": 19.047}, "sites": [["K", "3a", 0, 0, 0], ["Tl", "3a", 0, 0, 0.2184], ["Tl", "3a", 0, 0, 0.733], ["Y", "3a", 0, 0, 0.5101], ["Br", "9b", 0.0232, 0.7412, 0.601], ["Br", "9b", 0.077, 0.3517, 0.0994]], "relaxed_in": "r²SCAN+rVV10", "starting_structure": "a calculated one from the Alexandria database"}, "ground_state": {"method": "r²SCAN+rVV10", "program": "our DFT code", "energy_above_hull_meV_per_atom": 46, "magnetic_order": "none"}, "run_times": {"this_property": ["Our DFT code, r²SCAN+rVV10 single point with Bader charges (10 atoms, 5×5×5 k-mesh): 49 s on 4 vCPUs (Intel Xeon)."]}}